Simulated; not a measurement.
{"formula": "Hf2Cu3Au", "space_group": "P4mm", "property": "Mössbauer parameters", "of": {"nucleus": "197Au"}, "method": {"name": "r²SCAN", "program": "dft", "known_error": "Those of linear gold(I) were 11 to 38% too small, and those of square-planar gold(III) up to 1.9 mm/s off, most of all where the measured one is near zero. These runs use the DFT code's usual PAW data, as the ground state did."}, "notes": ["The hyperfine field rests on the calculated magnetic order, leaves out its orbital and dipolar parts, which can be as large, and isn't given as a value. It has hardly been tested at this nucleus, and may be several times off.", "Spin–orbit coupling is left out, which can move the gradients at and beside Hf and Au. In our tests it moved some heavy elements' by next to nothing, and Bi's in Bi₂Se₃ by over half.", "The gradients are those of the magnetic state, whose order, uneven filling of the orbitals or slight distortion can give a site a gradient or an asymmetry that the structure's symmetry forbids.", "The line was fitted to shifts from −1.47 to +2.45 mm/s, so one outside that range may be further off."], "caution": "The crystal's structure or ground state is in some doubt; see the notes after the results.", "values": {"sites": {"Au": {"isomer_shift_mm_per_s": null, "quadrupole_splitting_mm_per_s": -0.41, "Vzz_1e21_V_per_m2": -3.89, "asymmetry": 0, "Vzz_axis": "along c (along its bonds to Cu and Hf)", "contact_hyperfine_field_T": null}}}, "structure": {"cell": {"a": 3.343, "c": 8.487}, "sites": [["Hf", "1a", 0, 0, 0], ["Hf", "1b", 0.5, 0.5, 0.4847], ["Cu", "1a", 0, 0, 0.3152], ["Cu", "1a", 0, 0, 0.6529], ["Cu", "1b", 0.5, 0.5, 0.1719], ["Au", "1b", 0.5, 0.5, 0.8148]], "relaxed_in": "r²SCAN", "starting_structure": "a calculated one from the Open Quantum Materials Database"}, "ground_state": {"method": "r²SCAN", "program": "dft", "energy_above_hull_meV_per_atom": 74, "magnetic_order": "ferromagnetic", "kind_of_order_is_decided_in_this_method": false}, "notes_on_the_results": {"notes": ["The parameters are for atoms at rest. Velocities are for the γ ray of 77.3 keV. The splitting has the sign of eQVzz, for the ground level's tabulated quadrupole moment Q of +547 mb (Stone, IAEA, INDC(NDS)-0833, 2021).", "At Au the isomer shift comes out as +5.01 mm/s.", "At Au the calculation gives a contact hyperfine field of −10.5 T, counted as positive along the crystal's net spin moment.", "By Löwdin's projections in the DFT code, Au's d orbitals hold 9.52 electrons, and dxy + dx²−y² − (dxz + dyz)/2 − dz² is +0.07, with z along the axis of Vzz. These counts move charge from anions to cations, so they compare only between sites with like neighbours, and to about 0.03 electron. A positive imbalance makes Vzz more positive, but uneven p orbitals, which aren't counted, often outweigh it.", "The isomer shift is against a source in Pt, from the density at the nucleus by a straight line that is fitted to the measured shifts of 12 sites. It misses those by nearly a fifth of their range, so the shift isn't given as a value.", "The remaining notes are on the crystal's structure and ground state.", "The magnetic order is undecided, since a rougher run with opposed spins, which are slight within the atomic spheres, ended near or below parallel spins and wasn't followed up. DFT often gives a metal weak moments that the real one lacks, so this one's may not be real."]}, "run_times": {"this_property": ["r²SCAN single point with electric field gradients (6 atoms, 4,046 k-points, spin-polarised): 47 s on 16 vCPUs (Intel Xeon).", "r²SCAN single point with electric field gradients on a coarser k-mesh as a check (6 atoms, 1,960 k-points, spin-polarised): 2.6 min on 4 vCPUs (Intel Xeon).", "r²SCAN single point (6 atoms, 968 k-points, spin-polarised): 2.6 min on 4 vCPUs (AMD EPYC).", "Together these used 33 vCPU-minutes."]}}